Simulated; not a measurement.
{"formula": "BaY2Si2O7F2", "space_group": "P-1", "property": "point defect", "of": {"defect": "O on F's site", "site": ["F", "2i", 0.346, 0.4817, 0.0705]}, "method": {"name": "r²SCAN supercell at one k-point, searched from several starting structures in PBEsol, corrected for its size, and set against HSE06's band edges", "program": "VASP 6.6.1, with our DFT code for the band edges and the permittivity, and pydefect 0.10.1 for the correction"}, "notes": ["The remaining notes are on the crystal's structure and ground state.", "The gap in r²SCAN is typically 20 to 30% too narrow, by our tests."], "caution": "Some of these results are doubtful; see the notes after them.", "structure": {"cell": {"a": 5.168, "b": 6.842, "c": 11.744, "alpha": 92.96, "beta": 102.14, "gamma": 111.48}, "sites": [["Ba", "2i", 0.094, 0.3803, 0.2497], ["Y", "2i", 0.1729, 0.2017, 0.624], ["Y", "2i", 0.3166, 0.1948, 0.9559], ["Si", "2i", 0.2722, 0.9321, 0.218], ["Si", "2i", 0.372, 0.7516, 0.5656], ["O", "2i", 0.0215, 0.2737, 0.7909], ["O", "2i", 0.1272, 0.8534, 0.5558], ["O", "2i", 0.1722, 0.0587, 0.1168], ["O", "2i", 0.2942, 0.554, 0.6399], ["O", "2i", 0.3171, 0.0689, 0.3476], ["O", "2i", 0.4253, 0.7027, 0.4395], ["O", "2i", 0.448, 0.1183, 0.7846], ["F", "2i", 0.2862, 0.8261, 0.9457], ["F", "2i", 0.346, 0.4817, 0.0705]], "relaxed_in": "r²SCAN", "starting_structure": "a measured one from the Crystallography Open Database"}, "values": {"host_band_gap_eV": 6.93, "stable_charges": [1, 0, -1], "transition_levels": [{"charges": "+1/0", "above_valence_band_eV": null, "below_conduction_band_eV": null}, {"charges": "0/-1", "above_valence_band_eV": 1.93, "below_conduction_band_eV": 5.0}], "formation_energy_with_fermi_level_at_valence_band_top_eV": {"+1": null, "0": 1.84, "-1": 3.77}, "formation_energy_with_fermi_level_in_mid_gap_eV": 0.31, "growth_for_these_energies": {"favours_the_defect": "most", "chemical_potentials_from_elements_at_0_K_eV": {"O": -1.1, "F": -3.42}, "in_equilibrium_with": ["O₂ gas at 1000 K and 1 bar", "solid Y₂SiO₅ from the Materials Project", "solid BaY₂Si₃O₁₀ from the Materials Project", "solid BaF₂ from the Materials Project"]}, "opposite_growth": {"chemical_potentials_from_elements_at_0_K_eV": {"O": -4.53, "F": -4.88}, "in_equilibrium_with": ["elemental Si", "solid Ba₄Y₃F₁₇ from the Materials Project", "solid SiO₂ from the Materials Project", "solid Y₃Si₃O₁₀F from the Materials Project"], "adds_to_formation_energy_eV": 1.96}, "unpaired_electrons": {"+1": null, "0": 1, "-1": 0}, "capture_of_a_carrier": {"charge_before": 0, "captures": "electron", "zero_phonon_line_eV": 5.0, "relaxation_energy_eV": null, "mean_phonon_energy_meV": null, "huang_rhys_factor": null, "classical_barrier_to_nonradiative_capture_eV": null, "emission_peak_if_radiative_eV": null, "emission_width_at_300_K_eV": null}}, "ground_state": {"method": "r²SCAN", "program": "our DFT code", "energy_above_hull_meV_per_atom": 0, "magnetic_order": "none"}, "notes_on_the_results": {"notes": ["Charges from +1 to −1 were calculated, in a supercell of 84 atoms whose images lie 10.0 Å apart. There, at one mean-value k-point, away from Γ, VASP relaxed about 15 defect structures with PBEsol, and then, with r²SCAN, the best at each charge that the defect held. A relaxation stops, often at its first step in the second functional, once it is predicted to gain under 4 meV more in the first or 8 meV in the second, and that gain is counted. One that runs out of steps may have up to 50 meV left. The size correction (after Kumagai and Oba) uses a static permittivity of 9.1 to 10.8 by axis. Of two sites it is on the one that is lowest at a charge of −1, by 0.05 eV in PBEsol. Its other charges were started only there, and on another site its levels may differ.", "Aligned by the mean electrostatic potential, HSE06's valence-band top lies 0.81 eV below r²SCAN's, and its conduction-band bottom 0.28 eV above r²SCAN's, whose gap is 5.84 eV with the supercell's settings. Unless it is said below, a deep level stays put while those edges move, so its depth changes by that edge's shift.", "At a charge of −1, it has 2 Y at 2.11 to 2.14 Å, 1 F at 2.59 Å and 1 Ba at 2.60 Å, where F had 2 Y at 2.26 to 2.35 Å, 1 F at 2.49 Å and 1 Ba at 2.69 Å. At a charge of 0, with one unpaired electron and 85% of the atoms' spin on one O, it has 1 F at 2.25 Å, 2 Y at 2.27 to 2.32 Å and 1 Ba at 2.84 Å, where F had 2 Y at 2.26 to 2.35 Å, 1 F at 2.49 Å and 1 Ba at 2.69 Å. At a charge of +1, it has 1 O at 1.49 Å, 1 Y at 2.22 Å and 1 Ba at 2.62 Å, where F had 2 Y at 2.26 to 2.35 Å, 1 F at 2.49 Å and 1 Ba at 2.69 Å (of which 1 Y is now 3.68 Å away and 1 F is now 2.83 Å away), and lies 1.5 Å off the site.", "At a charge of 0 the defect can capture an electron from the conduction-band bottom, which frees 5.00 eV. The energy that the atoms then give to phonons is too sensitive to the small forces that were left on the initial structure, so it isn't given, and nor is what follows from it. Any error in HSE06's gap passes into these energies. The electron is taken from its band's edge, though by this method it first traps itself in this crystal, by 0.59 eV, which would lower the zero-phonon line by as much.", "F₂ and O₂ are taken as no richer than at 1000 K and 1 bar, and all else is at 0 K. With the Fermi level less than 3.16 eV below the conduction-band bottom its energy is below zero, so it would form until it had pushed the Fermi level back.", "Only the nearest neighbours are listed, so longer bonds may be left out. HSE06 often makes so wide a gap too narrow, by a few tenths of an eV or, in the widest, by over 2 eV, so levels may lie further from one edge or both than is given, and one just inside the true gap may be missed. The edges' error also passes into the formation energies of charged states, and of those with a shallow or localised carrier.", "At positive charges the search also started with this O bonded to a neighbouring atom. The sites were compared without such starts, which only the reported one had. Where that left a charge with several likely forms, r²SCAN relaxed each, and chose among them. A lower form that none of the starts leads to isn't ruled out.", "With two or more holes, this defect may have a lower structure than the search found, since the atoms around it can then bond or move in more ways than were tried. So the values that this is likeliest to change aren't given, and the others are for the structures that were found."], "on_the_method": {"known_error": "This sort of defect wasn't checked systematically, but donors' levels deeper than 0.1 eV were 0.4 eV from measured ones on average, and anion vacancies' 0.6 eV; formation energies were 0.5 eV off for Schottky and Frenkel pairs, nearly all in halides, and a like calculation of neutral oxygen vacancies was 0.8 eV off."}}, "run_times": {"this_property": ["Our DFT code, r²SCAN single point (28 atoms, 30 k-points): 21 s on 4 vCPUs (Intel Xeon Platinum 8488C).", "Our DFT code, HSE06 single point with band energies (28 atoms, 18 k-points, bands at 1 k-point): 2.9 min on 16 vCPUs (AMD EPYC).", "Our DFT code, r²SCAN single point with band energies (28 atoms, 72 k-points, bands at 4 k-points): 14 s on 16 vCPUs (AMD EPYC).", "Our DFT code, r²SCAN DFPT Γ-point phonons, permittivity and Born charges with their ground state (28 atoms, 30 k-points, further k-points of its own for the field's response): 90 s on 16 vCPUs (AMD EPYC).", "pydefect, finite-size charge corrections, 16 runs: 2 to 4 s each on 4 vCPUs, summing to 39 s.", "Its runs, timed or not, include those on the perfect crystal, and any on an element, but not those behind its hull of competing phases."]}}